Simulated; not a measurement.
{"formula": "Cs5Am2S4ICl8", "space_group": "Immm", "property": "refractive index and optical absorption", "method": {"name": "r²SCAN+rVV10 by independent particles, moved to HSE06's gap, without excitons, local fields, phonons or spin–orbit coupling", "program": "dft", "known_error": "We have no test on magnets, and in our tests on 54 other crystals with direct gaps over 1.2 eV, it missed the refractive index measured below the gap by 3% on average."}, "notes": ["Spin–orbit coupling, which is left out, splits a partly filled f shell, and may change the gap and this spectrum markedly.", "The onsets share the error of HSE06's gap. We have no test on such magnets, and in our tests on four magnetic dioxides of actinides HSE06 missed the measured gap by 0.3 eV on average.", "The remaining notes are on the crystal's structure and ground state.", "Nearly all the compounds of Am from which the hull is built are copies of like elements' compounds, so a missing competing phase is likelier than usual.", "A partly filled 5f shell has several states in r²SCAN, and a calculation can end in one that is up to 0.1 eV per atom above the lowest, with another gap and another ranking of the magnetic orders. In our tests against measurement, r²SCAN bound trivalent americium too weakly, by about 0.8 eV for each Am atom, and tetravalent by 0.4. So it can make americium divalent where it really isn't.", "The ground state's moments on americium are the spins alone, without the orbital moments that spin–orbit coupling brings. In trivalent americium, the usual kind, the orbital moment cancels the spin, so americium may really have no moment.", "r²SCAN puts the filled 5f levels of americium too high and the empty ones too low, so the real gap may be much wider than r²SCAN's, as it was by 1.5 to 2 eV in our tests of three dioxides.", "r²SCAN+rVV10 can choose the wrong magnetic order, or give one to a crystal that really has none."], "caution": "Some of these results are doubtful; see the notes after them.", "values": {"refractive_index_at_long_wavelengths": 2.17, "electronic_permittivity": 4.71, "refractive_index_at_589_nm": 1.69, "refractive_index_at_589_nm_by_polarisation": {"along a": 1.59, "along b": 1.98, "along c": 1.44}, "birefringence_at_long_wavelengths": 0.311, "birefringence_at_589_nm": 0.539, "abbe_number": null, "onset_of_direct_absorption_at_1_per_μm_eV": 0.95, "onset_above_band_gap_eV": 0.06, "onset_of_direct_absorption_at_10_per_μm_eV": 1.22, "direct_absorption_at_589_nm_per_μm": 2.6, "efficiency_of_an_ideal_solar_cell_0.5_μm_thick_by_direct_absorption_percent": 26.7}, "structure": {"cell": {"a": 7.361, "b": 10.492, "c": 17.371}, "sites": [["Cs", "2a", 0, 0, 0], ["Cs", "8l", 0, 0.2651, 0.3326], ["Am", "4j", 0.5, 0, 0.3862], ["S", "8n", 0.2499, 0.4044, 0], ["I", "2b", 0, 0.5, 0.5], ["Cl", "8l", 0, 0.2432, 0.1335], ["Cl", "8m", 0.2485, 0, 0.2746]], "relaxed_in": "r²SCAN+rVV10", "starting_structure": "a guess, made by putting other elements into another crystal's structure, with its cell estimated from like compounds, by learned potentials and a fit to DFT's volumes"}, "ground_state": {"method": "r²SCAN+rVV10", "program": "dft", "energy_above_hull_meV_per_atom": 36, "magnetic_order": "antiferromagnetic"}, "notes_on_the_results": {"notes": ["Every transition is moved up by 0.26 eV, which makes the least direct gap 0.89 eV, as in HSE06. That is also its band gap.", "The transition across r²SCAN+rVV10's least direct gap is forbidden or nearly so: its Kane energy 2|p|²/m is under 0.01 eV. No transition at that point up to 3.0 eV higher has a mean Kane energy of 1 eV.", "Some polarisation reaches 1 per μm at 0.93 eV, and at 1.15 eV all of them do, a spread of 0.22 eV. By axis, it is first reached at 0.96 eV along a, 1.11 eV along b and 0.93 eV along c. In between, the strongest absorption falls back to 1.8 per μm, at 1.12 eV.", "Up to 8 eV, the mean ε₂, smoothed by 0.1 eV, has peaks of 5.4 at 1.3 eV, 0.80 at 3.1 eV, 1.5 at 4.0 eV and 1.0 at 4.5 eV.", "Light of 589 nm lies above the direct gap, so the index there is the real part of a complex one, which we haven't tested and which can change fast with the wavelength. The mean index rises by 0.3132 from 656 to 486 nm, for an Abbe number of 2.2, which doesn't count, since the crystal absorbs at or near those wavelengths.", "Sunlight (AM1.5G) offers 52.1 mA/cm² above the band gap of 0.89 eV, of which a film 500 nm thick on a mirror, with no reflection at its front, absorbs 48.3. With only the radiative loss of a perfect absorber with that gap, a film's efficiency would be 26.7%.", "In a magnet one shift for all transitions is crude, and those within an ion's own shell, which colour many such crystals, are missing. Local fields, which are strong in a molecule or a molecular ion, would lower the index most along its bonds, and can halve the birefringence. With Am, spin–orbit coupling could lower the edge by anything from almost nothing to about 1.2 eV, and no value from this spectrum is corrected for that. If p, d or f levels of Am and I form a band edge, spin–orbit coupling mixes them, which can brighten a weak or forbidden transition, though not one that parity forbids, and can shrink the spread between polarisations. r²SCAN+rVV10 misplaces the f levels of Am, so the transitions from or to them are unreliable.", "The order of its spins splits polarisations that the given structure makes alike, so the spread of the onsets is unsure, and the birefringence may owe something to that order.", "The remaining notes are on the crystal's structure and ground state.", "The ground state's band edges weren't searched for again with spin–orbit coupling, so its gap with that may be too wide."]}, "run_times": {"this_property": ["HSE06 single point with band energies, 2 runs (40 atoms, 6 k-points, bands at 5 k-points, spin-polarised): 45 to 73 min each on 32 vCPUs (Intel Xeon).", "PBEsol+U single point, 2 runs (40 atoms, 3 k-points, spin-polarised): 59 s to 2.4 min each on 4 vCPUs (Intel Xeon).", "PBEsol+U single point (40 atoms, 3 k-points, spin-polarised): 83 s on 16 vCPUs (Intel Xeon).", "PBEsol+U search for the lowest filling of the orbitals (40 atoms, 3 k-points, spin-polarised, light settings): 5.3 min on 16 vCPUs (Intel Xeon).", "r²SCAN+rVV10 single point with independent-particle optics (40 atoms, 48 k-points, 277 empty bands, k·p interpolation between the k-points, spin-polarised): 2.9 h on 32 vCPUs (Intel Xeon).", "r²SCAN+rVV10 single point with independent-particle optics (40 atoms, 48 k-points, 1 k-point for the optics, 113 empty bands, spin-polarised): 5.1 min on 16 vCPUs (Intel Xeon).", "Together these used 159 vCPU-hours."]}}